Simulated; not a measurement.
{"formula": "CuAlO2", "space_group": "R-3m", "property": "Seebeck coefficient against doping and temperature", "of": {"carriers": "holes"}, "method": {"name": "Boltzmann equation at a constant relaxation time, on HSE06's bands with spin–orbit coupling, as our own script fitted them to its levels and r²SCAN's", "program": "The DFT code and BoltzTraP2 26.3.1", "known_error": "In our only tests with gaps over 1 eV in r²SCAN, on three oxides and TiCoSb, whose gaps reach 2.2 eV, it fell short of all 14 measured coefficients, typically by a third."}, "notes": ["BoltzTraP2 interpolated the bands from 493 k-points that symmetry leaves distinct, and misses further points near the edges by about 1 meV.", "Each mass is that of one parabolic band with as many holes and the same conductivity or Seebeck coefficient.", "The values without an axis are for grains of all orientations side by side.", "While one sign of carrier conducts, the coefficient depends on how the relaxation time changes with energy, and not on its length. The second set of values has scattering in proportion to the density of states, which in doped crystals missed measurements by more, nearly always falling short, and sometimes had the wrong sign.", "Doping only moves the Fermi level in the static crystal's bands, which is crude at 10²¹ per cm³. Phonon drag and polarons are left out, and whether the crystal can be so doped or so heated isn't calculated.", "The remaining notes are on the crystal's structure and ground state.", "r²SCAN puts Cu's and Ag's filled d levels too high, so such a compound's gap is typically 0.8 to 1.5 eV too narrow, and can close."], "caution": "Some of these results are doubtful; see the notes after them.", "structure": {"cell": {"a": 2.845, "c": 16.943}, "sites": [["Cu", "3a", 0, 0, 0], ["Al", "3b", 0, 0, 0.5], ["O", "6c", 0, 0, 0.1098]], "relaxed_in": "r²SCAN", "starting_structure": "a calculated one from the Materials Project"}, "values": {"net_doping_per_cm3": [1e+18, 1e+19, 1e+20, 1e+21], "seebeck_coefficient_microvolt_per_K": {"300 K": [804, 606, 408, 213], "600 K": [863, 665, 466, 267], "900 K": [886, 688, 489, 289]}, "seebeck_coefficient_with_scattering_by_density_of_states_microvolt_per_K": {"300 K": [790, 592, 395, 204], "600 K": [880, 682, 484, 288], "900 K": [919, 721, 523, 325]}, "seebeck_coefficient_by_axis_microvolt_per_K": {"a": {"300 K": [809, 610, 412, 217], "600 K": [868, 669, 471, 272], "900 K": [890, 691, 493, 293]}, "c": {"300 K": [780, 582, 383, 187], "600 K": [831, 632, 434, 234], "900 K": [852, 654, 455, 255]}}, "conductivity_over_relaxation_time_1e18_per_ohm_m_s": {"300 K": [0.012, 0.12, 1.2, 12], "600 K": [0.013, 0.13, 1.3, 13], "900 K": [0.014, 0.14, 1.4, 14]}, "conductivity_over_relaxation_time_by_axis_1e18_per_ohm_m_s": {"a": {"300 K": [0.015, 0.15, 1.5, 16], "600 K": [0.017, 0.17, 1.7, 18], "900 K": [0.018, 0.18, 1.8, 19]}, "c": {"300 K": [0.0052, 0.052, 0.52, 5.1], "600 K": [0.0046, 0.046, 0.46, 4.5], "900 K": [0.0041, 0.041, 0.41, 4.0]}}, "fermi_level_below_the_valence_band_top_eV": {"300 K": [-0.18, -0.12, -0.06, 0.01], "600 K": [-0.4, -0.29, -0.17, -0.04], "900 K": [-0.64, -0.46, -0.28, -0.09]}, "conductivity_mass_in_electron_masses": {"300 K": [2.4, 2.4, 2.4, 2.3], "600 K": [2.2, 2.2, 2.2, 2.1], "900 K": [2.1, 2.1, 2.1, 2.1]}, "seebeck_mass_in_electron_masses": {"300 K": [11, 11, 11, 11], "600 K": [8.8, 8.8, 8.7, 8.4], "900 K": [7.0, 7.0, 6.9, 6.7]}, "highest_power_factor_over_relaxation_time_1e10_W_per_m_K2_s": {"300 K": 55, "600 K": 95, "900 K": 110}, "doping_at_that_power_factor_per_cm3": {"300 K": 1e+21, "600 K": 1e+21, "900 K": 1e+21}, "seebeck_coefficient_at_that_power_factor_microvolt_per_K": {"300 K": 213, "600 K": 267, "900 K": 289}, "gap_of_these_bands_eV": 3.48}, "ground_state": {"method": "r²SCAN", "program": "dft", "energy_above_hull_meV_per_atom": 0, "magnetic_order": "none"}, "notes_on_the_results": {"notes": ["The bands are r²SCAN's, corrected by a fit to HSE06's own levels at 76 k-points. Near the edges the fit misses a point that is left out of it by about 2 meV, on average.", "The bands have a gap of 3.48 eV, against a gap of 2.24 eV in r²SCAN with spin–orbit coupling.", "Within 0.3 eV of their top, the valence bands have maxima at a point near k = (0.27, 0.35, 1.19) (2 valleys). Here k is in the reciprocal axes of the conventional cell. Valleys with a barrier of under 15 meV between them count as one.", "The highest power factor is sought among the dopings of 10¹⁷ to 10²¹ per cm³ that give the coefficient the carriers' own sign, and leave the Fermi level within 0.5 eV of the gap. At 300, 600 and 900 K it is still rising at one of those limits."]}, "run_times": {"this_property": ["r²SCAN+SOC single point with band energies, 5 runs (4 atoms, 256 k-points): from 12 s (bands at 28 k-points) to 23 s (bands at 132 k-points) on 4 vCPUs, summing to 80 s.", "r²SCAN+SOC single point with band energies (4 atoms, 256 k-points, bands at 296 k-points): 11 s on 16 vCPUs (Intel Xeon).", "Gaussian-process model of a hybrid's correction to the bands, 3 runs: 1 to 2 s each on 4 vCPUs (Intel Xeon), summing to 5 s.", "HSE06+SOC single point with band energies, 2 runs (4 atoms, 196 k-points, light settings): 2.7 min (bands at 20 k-points) and 4.2 min (bands at 28 k-points) on 16 vCPUs.", "BoltzTraP2, band interpolation and Boltzmann transport (4 atoms, 2 bands, 493 irreducible k-points): 14 s on 4 vCPUs (Intel Xeon).", "BoltzTraP2, band interpolation and search for valleys (4 atoms, 2 bands, 493 irreducible k-points): 11 s on 4 vCPUs (Intel Xeon).", "Together these used 2.0 vCPU-hours."]}}